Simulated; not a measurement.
{"material": "amorphous Sb₄₄Te₅₆", "nominal_atomic_percent": {"Sb": 44.0, "Te": 56.0}, "how_its_cells_were_made": "A learned potential (a NEP) cooled 6 melts of about 100 atoms (starting temperature 1200 K) at 0.7 to 6.3 K/ps, under 0.3 GPa, and another, PET-MAD, annealed them. VASP, in r²SCAN+rVV10 without spin, then relaxed each glass's atoms and volume at 0 K. The melts were cooled under a load, which was chosen to bring six trial glasses near their measured densities. So fast a quench leaves more disorder than a real glass has, and the composition may really crystallise or unmix.", "cell": "Number 3 of 6. One cell's values scatter about the glass's.", "atoms_in_the_cell": {"Sb": 44, "Te": 56}, "structure": {"method": "A learned potential's quench, last relaxed in r²SCAN+rVV10 by our DFT code.", "cubic_cell_side_angstrom": 15.163, "positions_angstrom": {"Sb": [[7.31, 0.78, 9.57], [6.35, 3.21, 6.69], [10.8, 14.47, 11.43], [8.22, 2.69, 3.42], [12.21, 2.04, 3.6], [5.02, 7.72, 13.63], [8.56, 11.64, 7.89], [10.14, 3.6, 7.06], [6.99, 14.34, 12.01], [12.47, 7.44, 11.43], [14.72, 9.96, 6.68], [9.82, 5.61, 12.92], [1.33, 6.6, 3.95], [3.09, 1.7, 8.27], [4.95, 11.82, 12.92], [13.27, 12.65, 4.05], [0.5, 3.0, 14.56], [4.86, 1.89, 1.07], [14.49, 5.41, 5.66], [1.93, 3.89, 11.18], [2.13, 0.9, 1.21], [2.09, 14.14, 3.38], [3.4, 6.3, 0.57], [8.5, 1.45, 6.01], [4.36, 0.67, 12.15], [12.28, 14.62, 7.18], [0.8, 12.32, 7.98], [5.3, 13.9, 7.03], [13.24, 3.21, 10.96], [7.02, 8.21, 1.24], [5.0, 6.93, 6.74], [5.2, 13.52, 0.25], [14.51, 8.33, 2.71], [1.18, 9.42, 12.09], [13.67, 11.91, 9.96], [11.51, 8.13, 0.37], [5.48, 11.02, 3.95], [9.77, 14.01, 0.38], [8.62, 7.06, 6.33], [0.91, 6.14, 8.0], [4.59, 1.44, 5.11], [1.26, 2.57, 3.47], [9.58, 10.68, 3.58], [4.71, 8.77, 9.57]], "Te": [[8.02, 0.72, 14.2], [9.53, 14.36, 8.71], [10.99, 11.68, 11.74], [6.1, 12.2, 9.29], [4.67, 3.08, 10.14], [12.73, 1.76, 14.6], [12.75, 7.5, 4.86], [9.18, 8.27, 13.91], [11.35, 5.27, 0.03], [3.28, 3.94, 14.11], [13.34, 14.8, 10.18], [8.9, 3.02, 10.1], [10.78, 2.55, 12.4], [3.44, 12.04, 1.96], [1.06, 1.41, 12.22], [12.32, 14.2, 14.13], [14.59, 5.07, 12.75], [11.1, 8.54, 7.62], [9.17, 11.65, 14.04], [7.04, 9.41, 6.31], [7.09, 6.1, 8.59], [3.55, 6.87, 11.35], [11.79, 11.31, 1.93], [2.9, 13.78, 13.75], [2.02, 8.42, 6.59], [12.63, 2.3, 7.03], [6.67, 9.73, 11.35], [9.24, 7.87, 3.01], [3.92, 3.68, 3.18], [14.48, 8.67, 9.85], [10.58, 4.33, 4.22], [3.07, 4.75, 6.71], [0.56, 2.88, 8.75], [11.03, 14.79, 4.46], [3.47, 11.97, 6.05], [0.39, 10.73, 4.04], [15.02, 14.47, 6.26], [2.76, 10.74, 10.13], [0.12, 12.11, 12.28], [7.61, 13.07, 5.57], [10.2, 1.96, 1.5], [3.15, 14.53, 9.93], [6.54, 5.42, 4.78], [7.09, 4.8, 13.53], [6.23, 0.24, 3.09], [10.07, 8.5, 10.15], [13.21, 9.34, 13.7], [7.58, 11.45, 1.64], [4.72, 8.33, 3.13], [15.13, 4.63, 2.07], [11.76, 11.32, 6.78], [14.78, 14.0, 1.98], [0.95, 7.49, 15.15], [3.34, 9.92, 14.28], [7.01, 5.25, 1.06], [12.35, 5.28, 9.32]]}}, "density": {"method": "The volume that VASP's r²SCAN+rVV10 gave after the learned potential's quench.", "known_error": "It was about 4% under the measured density in 32 chalcogenide glasses and films.", "g_per_cm3": 5.96}, "thermal_conductivity": {"method": "Calculated by the harmonic theory of Allen and Feldman, in r²SCAN+rVV10 without spin, by our plane-wave PAW DFT code. That relaxed the cell's atoms again at its volume, to 0.003 eV/Å, and found its force constants by perturbation theory, at 300 eV and Γ. They were interpolated to 4×4×4 wavevectors. The long-ranged forces of the Born charges are left out in this cell, where the filled and empty levels at that k-point, which may be a defect's, lie within 0.5 eV, and the levels there are smeared by 0.05 eV. A mode's diffusivity sums its couplings to the others by the heat flux, and we gave that sum's delta function a Gaussian's standard deviation of 0.27 meV, which is four spacings of the lower half of the modes. The modes have Bose–Einstein statistics, and the structure is frozen at every temperature. Anharmonicity, the long free paths of sound waves, any electrons' heat and a film's interfaces are left out.", "known_error": "It usually reads low, and it failed its check on changes. For about 35 chalcogenide glasses and films at room temperature, it gave a median of about 0.75 of the measured value, and 0.6 to 1.15 for eight in ten. Most bulk selenides read about 0.7, as did Ge₂Sb₂Te₅, the best-measured film, while one laboratory's films and two Te-rich glasses mostly read high. It followed the changes among bulk Ge–Ga–Se glasses, but among like tellurides it did worse than assuming none. Other temperatures are unchecked, and many such glasses soften or crystallise below 600 K.", "at_300_k_w_per_m_k": 0.159, "along_x_y_and_z_at_300_k_w_per_m_k": [0.154, 0.159, 0.165], "by_temperature_w_per_m_k": {"100 K": 0.149, "150 K": 0.155, "200 K": 0.157, "250 K": 0.158, "300 K": 0.159, "400 K": 0.16, "500 K": 0.16, "600 K": 0.16}}, "notes_on_the_results": {"remarks": ["5 of the 6 melts showed Bragg peaks at first, and ended amorphous only when cooled again, faster."]}, "run_times": ["r²SCAN+rVV10 relaxation, perturbation theory and Allen–Feldman sums in our DFT code (100 atoms): 3,367 s on 16 vCPUs (AMD EPYC)."]}